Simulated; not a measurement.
{"material": "amorphous C₉₀H₁₀ at 2.555 g/cm³", "family": "covalent amorphous films", "design": {"base": "C", "second": "H", "second_percent": 10, "third": null, "third_percent": 0, "fourth": null, "fourth_percent": 0, "packing": 78}, "nominal_atomic_percent": {"C": 90.0, "H": 10.0}, "method": "One cell of this glass, which learned potentials quenched from the melt and DFT then relaxed. One cell's values scatter about the glass's. Springs hindered gas molecules from forming while it was hot, and where there is Si they also hinder any O from bonding to C or H. The density is an input. So fast a quench leaves far more dangling bonds than a real film has, and the composition may really crystallise or unmix. VASP then calculated the cells in r²SCAN+rVV10 at one k-point, without spin. A cell counts as relaxed if no force is over 0.15 eV/Å. A learned potential proposes how the ions follow a strain or a field, and directions in which it slides are pinned. That can leave one cell's modulus a fifth too high. The moduli are Voigt's averages, an upper bound. Neighbours are counted within 0.4 Å of the sum of their covalent radii but not across four-membered rings, and their means are over the atoms other than hydrogen. The mean bond length averages each kind of bond's median, and leaves out bonds to hydrogen. The formation energy is from the elements' crystals and molecules, whose runs had their own cutoff and k-meshes, with no correction. The electrons' responses are plain r²SCAN's. The spectrum is of independent electrons on a finer mesh, with the empty bands raised by HSE06's shift. The index is at 633 nm, from ε∞ in a finite field, with that spectrum's dispersion. A defect's absorption can pull a cell's index below √ε∞.", "check_against_measurements": {"summary": "Against measurements on deposited films, at their measured densities, this method's mean error, and its root-mean-square error in a change, were: Young's modulus 15% high and 31% (9 cases, and 4 with no value); index 31% high and 76% (10 cases, and 7 with no value); dielectric constant κ 4% low and 23% (13 cases, and 1 with no value). Over amorphous materials of all sorts, they were 1% high and 2% for 50 bond lengths, and 1% high and 13% for 53 coordination numbers. The index did no better than predicting no change. No formation energy or thermal conductivity was compared.", "properties": {"Young's modulus": {"bar": "missed, with an error in a change of 31%, against a bar of 22% and 143% for predicting no change", "least_change_taken_as_resolved": "37%"}, "dielectric constant κ": {"bar": "missed, with an error in a change of 23%, against a bar of 15% and 40% for predicting no change", "least_change_taken_as_resolved": "27%"}, "mean bond length": {"bar": "missed, with an error in a change of 2.7% among films, against a bar of 2% and 22% for predicting no change", "least_change_taken_as_resolved": "4%"}, "mean coordination number": {"bar": "missed, with an error in a change of 13% (15% among films), against a bar of 10% and 69% for predicting no change", "least_change_taken_as_resolved": "17%"}}, "failed": {"refractive index": "an error in a change of 76%, against a bar of 3.5% and 18% for predicting no change"}}, "atoms_in_the_cell": {"C": 95, "H": 10}, "density_g_per_cm3": 2.555, "youngs_modulus_gpa": 390.91, "mean_coordination": 3.326, "mean_bond_length_angstrom": 1.484, "formation_energy_ev_per_atom": 0.572, "pressure_gpa": 3.701, "bulk_modulus_gpa": 244.095, "shear_modulus_gpa": 158.508, "hse06_gap_between_levels_at_gamma_ev": 0.44, "failures": ["It gave no response to a field. The electrons didn't reach self-consistency."], "structure_from_the_learned_potential": {"cubic_cell_side_angstrom": 9.078, "positions_angstrom": {"C": [[4.258, 8.69, 5.4], [5.054, 7.394, 8.364], [3.702, 7.892, 6.431], [5.725, 6.873, 3.599], [7.502, 2.665, 3.683], [0.894, 8.86, 7.483], [6.278, 5.642, 3.884], [1.819, 0.293, 8.516], [8.712, 0.303, 7.304], [7.744, 8.41, 2.698], [1.719, 5.076, 2.299], [5.661, 7.801, 0.455], [8.719, 3.443, 3.233], [1.227, 4.716, 4.43], [8.856, 5.879, 9.03], [1.523, 2.671, 7.93], [8.806, 8.272, 3.617], [6.791, 1.58, 8.074], [4.15, 3.608, 0.939], [4.71, 4.831, 1.165], [2.763, 2.6, 5.33], [2.58, 0.534, 1.623], [0.443, 2.966, 1.922], [3.485, 8.704, 1.048], [4.909, 2.186, 3.932], [4.588, 0.644, 7.797], [6.087, 3.074, 4.178], [0.707, 3.407, 4.324], [0.779, 7.006, 0.221], [1.093, 0.951, 4.461], [6.618, 0.101, 3.286], [0.357, 8.051, 0.983], [4.785, 2.678, 9.034], [8.532, 7.23, 6.557], [3.125, 6.768, 3.642], [4.518, 6.807, 2.919], [5.697, 8.525, 5.493], [1.725, 3.714, 1.836], [3.352, 5.906, 4.917], [5.943, 0.644, 7.508], [4.544, 4.902, 4.925], [8.015, 8.002, 1.425], [3.313, 6.51, 6.385], [4.884, 8.658, 1.316], [2.958, 3.05, 1.633], [7.842, 8.393, 6.711], [7.19, 3.119, 0.812], [1.441, 2.313, 4.808], [7.564, 1.247, 4.125], [8.889, 0.492, 4.211], [8.651, 2.668, 0.664], [5.467, 6.248, 7.615], [8.2, 1.455, 7.86], [4.001, 8.334, 7.786], [2.846, 5.777, 2.514], [6.198, 2.532, 8.936], [1.981, 3.893, 7.291], [1.176, 0.401, 0.971], [3.254, 1.69, 2.051], [7.818, 4.911, 5.641], [2.418, 1.675, 8.247], [0.938, 7.541, 6.726], [9.054, 2.623, 8.242], [7.854, 3.588, 6.121], [6.465, 8.753, 6.591], [3.92, 1.743, 8.334], [4.444, 5.634, 6.926], [5.44, 0.447, 2.337], [7.658, 5.52, 4.329], [4.623, 1.49, 2.674], [8.012, 5.833, 6.751], [3.437, 0.447, 4.641], [7.204, 2.554, 5.144], [2.863, 8.272, 8.802], [2.157, 0.013, 4.315], [4.359, 4.306, 6.265], [5.537, 4.46, 4.082], [7.477, 6.386, 8.903], [1.317, 5.077, 7.343], [2.37, 4.86, 5.103], [8.976, 5.077, 7.708], [7.003, 7.394, 0.632], [8.431, 3.689, 7.435], [3.8, 1.869, 4.735], [0.766, 7.251, 3.53], [2.91, 3.851, 6.105], [0.698, 5.628, 3.284], [1.927, 6.451, 7.209], [8.438, 4.967, 3.139], [0.202, 1.539, 1.445], [6.155, 8.105, 4.207], [4.143, 5.741, 2.07], [2.011, 7.749, 3.847], [6.837, 5.922, 7.781], [2.154, 6.902, 8.708]], "H": [[6.823, 2.889, 1.807], [2.758, 6.144, 0.124], [5.074, 3.555, 6.576], [8.554, 1.08, 2.084], [5.614, 5.095, 0.648], [7.196, 4.202, 0.749], [1.274, 7.795, 5.723], [7.986, 6.547, 4.471], [8.958, 5.157, 0.761], [7.914, 5.249, 2.234]]}}, "structure_relaxed_by_dft": {"cubic_cell_side_angstrom": 9.078, "positions_angstrom": {"C": [[4.283, 8.714, 5.445], [5.015, 7.372, 8.436], [3.667, 7.908, 6.473], [5.787, 6.906, 3.54], [7.522, 2.699, 3.662], [0.908, 8.873, 7.451], [6.272, 5.678, 3.842], [1.786, 0.289, 8.548], [8.717, 0.313, 7.277], [7.752, 8.418, 2.727], [1.762, 5.055, 2.304], [5.593, 7.68, 0.567], [8.744, 3.471, 3.209], [1.257, 4.769, 4.418], [8.838, 5.837, 9.034], [1.513, 2.663, 7.912], [8.867, 8.313, 3.594], [6.789, 1.575, 8.077], [4.158, 3.595, 0.935], [4.702, 4.839, 1.117], [2.806, 2.652, 5.296], [2.53, 0.499, 1.65], [0.433, 2.984, 1.891], [3.364, 8.611, 1.14], [4.952, 2.216, 3.864], [4.578, 0.609, 7.863], [6.122, 3.084, 4.142], [0.73, 3.443, 4.303], [0.758, 6.958, 0.23], [1.133, 0.988, 4.458], [6.64, 0.123, 3.322], [0.313, 8.019, 0.96], [4.782, 2.684, 9.02], [8.516, 7.216, 6.571], [3.197, 6.813, 3.625], [4.588, 7.033, 2.716], [5.712, 8.5, 5.517], [1.734, 3.725, 1.825], [3.426, 5.949, 4.918], [5.937, 0.61, 7.556], [4.584, 4.877, 4.971], [7.985, 7.942, 1.462], [3.317, 6.528, 6.397], [4.758, 8.302, 1.659], [2.986, 3.01, 1.655], [7.839, 8.382, 6.728], [7.182, 3.146, 0.792], [1.47, 2.357, 4.783], [7.593, 1.274, 4.112], [8.94, 0.533, 4.176], [8.643, 2.692, 0.642], [5.463, 6.276, 7.619], [8.196, 1.449, 7.849], [3.962, 8.322, 7.853], [2.926, 5.782, 2.538], [6.19, 2.543, 8.922], [1.937, 3.885, 7.25], [1.126, 0.39, 0.943], [3.253, 1.68, 2.069], [7.861, 4.913, 5.602], [2.415, 1.67, 8.253], [0.918, 7.536, 6.73], [9.05, 2.616, 8.222], [7.878, 3.576, 6.089], [6.462, 8.73, 6.63], [3.905, 1.729, 8.335], [4.426, 5.643, 6.976], [5.425, 0.383, 2.407], [7.666, 5.545, 4.298], [4.657, 1.471, 2.619], [7.999, 5.828, 6.746], [3.48, 0.498, 4.726], [7.245, 2.54, 5.13], [2.81, 8.244, 8.848], [2.188, 0.035, 4.364], [4.364, 4.305, 6.3], [5.557, 4.473, 4.117], [7.452, 6.341, 8.923], [1.284, 5.083, 7.306], [2.424, 4.901, 5.077], [8.963, 5.08, 7.694], [6.959, 7.304, 0.708], [8.433, 3.685, 7.399], [3.838, 1.924, 4.68], [0.806, 7.278, 3.529], [2.919, 3.879, 6.11], [0.725, 5.664, 3.26], [1.904, 6.45, 7.189], [8.456, 5.002, 3.113], [0.166, 1.544, 1.415], [6.193, 8.096, 4.225], [4.158, 5.789, 1.991], [2.062, 7.781, 3.871], [6.827, 5.907, 7.779], [2.122, 6.873, 8.695]], "H": [[6.813, 2.925, 1.792], [2.734, 6.103, 0.093], [5.069, 3.547, 6.632], [8.484, 1.104, 2.03], [5.593, 5.076, 0.564], [7.194, 4.229, 0.711], [1.202, 7.789, 5.708], [7.989, 6.574, 4.459], [8.94, 5.102, 0.751], [7.92, 5.267, 2.208]]}}, "run_times": ["melt and quenches on learned NEPs in LAMMPS, and an anneal on PET-MAD-S 1.6, 6 runs (105 to 111 atoms): 5,187 to 5,590 s each on 4 vCPUs (AMD EPYC).", "r²SCAN+rVV10 relaxation in VASP, 4 runs (105 to 111 atoms): 297 to 408 s each on 16 vCPUs (AMD EPYC, Intel Xeon).", "a step, with no result, 2 runs: 70 to 6,267 s each on 16 vCPUs (AMD EPYC).", "r²SCAN+rVV10 elastic constants in VASP, 4 runs (105 to 111 atoms): 412 to 1,049 s each on 16 vCPUs (AMD EPYC, Intel Xeon).", "HSE06 levels in VASP, 2 runs (105 to 106 atoms): 88 to 113 s each on 16 vCPUs (AMD EPYC).", "r²SCAN optical spectrum in VASP, 2 runs (105 to 106 atoms): 223 to 285 s each on 16 vCPUs (AMD EPYC, Intel Xeon)."]}